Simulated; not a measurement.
{"formula": "NiIrPt", "space_group": "P4mm", "property": "magnetic moments under pressure", "method": {"name": "r²SCAN, from cells of slightly less and more volume with the shape and atoms relaxed, at 0 K", "program": "dft", "known_error": "In our tests of r²SCAN on three strongly magnetic metals, the net moment's fall with pressure was within 12% of the measured one in two of them, but three times too small in YFe₂, and in 29 crystals whose d ln m/d ln V was 1 or more, another meta-GGA found no magnetic order in half, and typically differed by a factor of two in the rest."}, "notes": ["The values leave out spin–orbit coupling.", "The remaining notes are on the crystal's structure and ground state.", "r²SCAN can give a metal moments that are too large, or that the real one lacks, and can choose the wrong order."], "structure": {"cell": {"a": 2.713, "c": 10.982}, "sites": [["Ni", "1a", 0, 0, 0], ["Ni", "1a", 0, 0, 0.3258], ["Ir", "1a", 0, 0, 0.6536], ["Ir", "1b", 0.5, 0.5, 0.4843], ["Pt", "1b", 0.5, 0.5, 0.1621], ["Pt", "1b", 0.5, 0.5, 0.8375]], "relaxed_in": "r²SCAN", "starting_structure": "a calculated one from the Alexandria database"}, "values": {"log_moment_slope_with_log_volume": 2.34, "hydrostatic_bulk_modulus_GPa": 267}, "ground_state": {"method": "r²SCAN", "program": "dft", "energy_above_hull_meV_per_atom": 46, "magnetic_order": "antiferromagnetic"}, "notes_on_the_results": {"notes": ["With 2% less and more volume (steps of 0.02 in ln V), and the shape and atoms relaxed, in the same magnetic order, the pressure changes by +5.61 and −5.06 GPa, which is a bulk modulus of 267 GPa. Each 1% of volume changes a by 0.28% and c by 0.44%.", "The integral of the spin density's size, which is 0.40 μB per atom, changes by −4.88% when squeezed and by +4.46% when stretched, so d ln m/d ln V is 2.34."]}, "run_times": {"this_property": ["r²SCAN relaxation in a fixed cell, 5 runs (12 atoms, 675 k-points, spin-polarised): from 22 s (2 steps) to 1.9 min (4 steps) on 16 vCPUs, summing to 5.5 min."]}}